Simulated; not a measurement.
{"formula": "NaYbS2", "space_group": "R-3m", "property": "orbital make-up of the electronic states", "method": {"name": "r²SCAN, with Löwdin's projections of the states", "program": "our DFT code", "known_error": "In our tests on 61 crystals, our DFT code and VASP agreed within 0.05 eV on a centre and 1 point on a share nine times in ten, but another choice of orbitals often changes a share by 10 to 60% of itself, and typically moves a centre by 0.1 eV, or by 0.3 for an early metal's d and 0.7 for a metal's p."}, "notes": ["Our DFT code projects the states on free atoms' orbitals, made orthogonal by Löwdin's method, and our own script averages over energy, so counts and shares are approximate.", "A shell's centre is the mean energy of the middle 80% of its filled states, over all its element's atoms, and its marks are the means around their 10% and 90% points. Its count includes its share of the bonds, so a formally empty shell has one too.", "Energies are from the Fermi level, and states are counted down to −12 eV, or −17 for Yb 5d and S 3p. A shell may have gaps between its marks, so its centre is a mean and needn't be a level. Weight in a distant band can pull a mark far out, and the centre too.", "Densities of states are of both spins, and are converged to about 5%, except beside narrow peaks and in dips. Those at the Fermi level are averaged over about 0.1 eV, so beside a steep edge they take in its tail.", "The rest of the states lies in shells that aren't named, such as most elements' outer s, or in no orbital, as between the atoms. Most metals' empty p shells aren't projected on, so their neighbours' counts and shares take in part of that weight.", "The d shell of Yb is wide enough to take in part of the neighbours' states, so its weight in the filled states and at the Fermi level can be too high.", "These states are calculated without spin–orbit coupling, which would split Yb 4f.", "The remaining notes are on the crystal's structure and ground state.", "r²SCAN binds trivalent Yb too weakly, by about 0.6 eV for each Yb atom beyond its usual error, and divalent YbCl₂ by 0.4, in our tests against measurement. It also puts Yb's filled 4f levels too high, which narrows the gap of a compound of divalent Yb or closes it.", "r²SCAN can give a metal moments that are too large, or that the real one lacks, and can choose the wrong order."], "caution": "The crystal's structure or ground state is in some doubt; see the notes after the results.", "values": {"filled_shells": {"Yb 5d": {"electrons_per_atom": 2.0, "centre_eV": null, "lower_mark_eV": null, "upper_mark_eV": -1.3}, "Yb 4f": {"electrons_per_atom": 13.2, "centre_eV": -1.74, "lower_mark_eV": -2.5, "upper_mark_eV": -0.9}, "S 3p": {"electrons_per_atom": 4.8, "centre_eV": -1.79, "lower_mark_eV": -3.0, "upper_mark_eV": -0.7}}, "states_at_the_fermi_level_per_eV_per_atom": 0.47, "mean_states_per_eV_per_atom_in_ranges_from_the_fermi_level": {"−1.5 to 0 eV": 1.31, "−0.3 to 0 eV": 0.24, "0 to 0.3 eV": 0.77, "0 to 1.5 eV": 0.16}, "shares_at_the_fermi_level_percent": {"Yb 4f": 73, "S 3p": 25, "Yb 5d": 1, "the rest": 1}, "states_at_the_fermi_level_per_eV_per_atom_of_its_element": {"Yb 5d": 0.01, "Yb 4f": 1.4, "S 3p": 0.24}}, "structure": {"cell": {"a": 3.95, "c": 19.53}, "sites": [["Na", "3a", 0, 0, 0], ["Yb", "3b", 0, 0, 0.5], ["S", "6c", 0, 0, 0.2415]], "relaxed_in": "r²SCAN", "starting_structure": "a measured one from the Crystallography Open Database"}, "ground_state": {"method": "r²SCAN", "program": "our DFT code", "energy_above_hull_meV_per_atom": 0, "magnetic_order": "antiferromagnetic"}, "notes_on_the_results": {"notes": ["Part of Yb 5d lies far down, among the s bands, which pull its lower mark down to −11.6 eV, and can pull its centre too, which comes out at −4.26 eV, so neither is given as a value.", "Within 1.5 eV of the Fermi level the density of states, per eV and atom and averaged over about 0.1 eV, is highest (3.10) at −1.00 eV. It stays above half of that from −1.28 to −0.78 eV. Within 1.5 eV of the Fermi level it is lowest (0.000) at the upper end of that range.", "The remaining notes are on the crystal's structure and ground state.", "Learned potentials relaxed some other structures of this formula and put them higher, and DFT didn't calculate them, so one may still be lower.", "With an open 4f shell on Yb, the crystal may really have a gap: in our tests r²SCAN left none in NaYbS₂, to which HSE06 gave 2.2 eV."]}, "run_times": {"this_property": ["Our DFT code, r²SCAN single point with density of states (16 atoms, 180 k-points, 900-point k-mesh for the density of states, spin-polarised): 98 s on 16 vCPUs (AMD EPYC)."]}}